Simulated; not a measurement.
{"formula": "La2Ni3PdSb4", "space_group": "P-4m2", "property": "electric field gradients and quadrupole couplings", "method": {"name": "r²SCAN", "program": "our DFT code", "known_error": "In our tests on 74 crystals, 83 quadrupole couplings of various elements lay typically 10% from the measured ones, and within 25% four times in five, though small ones can be far off."}, "notes": ["The gradients are for atoms at rest. Vzz is the tensor's principal value of largest size. A coupling is the size of eQVzz/h, for the isotope's tabulated quadrupole moment Q (Stone, IAEA, INDC(NDS)-0833, 2021). A site's number counts its element's sites in the structure's order.", "Spin–orbit coupling is left out, which can move the gradients at and beside Sb. In our tests it moved some heavy elements' by next to nothing, and Bi's in Bi₂Se₃ by over half.", "The gradient at Pd is what is left of large parts that cancel. In our repeats of gradients over 0.3 × 10²¹ V/m² that passed our other checks, our DFT code's and VASP's sizes differed by over a quarter at 3 of 36 sites of Pd and 12 of 55 of Pt."], "caution": "Some of these results are doubtful; see the notes after them.", "structure": {"cell": {"a": 4.561, "c": 10.041}, "sites": [["La", "2g", 0, 0.5, 0.2446], ["Ni", "1a", 0, 0, 0], ["Ni", "2g", 0, 0.5, 0.6152], ["Pd", "1b", 0.5, 0.5, 0], ["Sb", "1c", 0.5, 0.5, 0.5], ["Sb", "1d", 0, 0, 0.5], ["Sb", "2g", 0, 0.5, 0.8661]], "relaxed_in": "r²SCAN", "starting_structure": "a calculated one from the Alexandria database"}, "values": {"sites": {"La": {"Vzz_1e21_V_per_m2": -0.43, "asymmetry": 0.19, "isotope": "139La", "quadrupole_coupling_size_MHz": 2.13, "highest_NQR_line_MHz": 0.456}, "Ni1": {"Vzz_1e21_V_per_m2": 0.09, "asymmetry": 0.0, "isotope": "61Ni", "quadrupole_coupling_size_MHz": 0.354, "highest_NQR_line_MHz": 0.177}, "Ni2": {"Vzz_1e21_V_per_m2": -0.39, "asymmetry": 0.03, "isotope": "61Ni", "quadrupole_coupling_size_MHz": 1.54, "highest_NQR_line_MHz": 0.772}, "Pd": {"Vzz_1e21_V_per_m2": -0.62, "asymmetry": 0.0, "isotope": "105Pd", "quadrupole_coupling_size_MHz": 9.92, "highest_NQR_line_MHz": 2.98}, "Sb1": {"Vzz_1e21_V_per_m2": -18.3, "asymmetry": 0.0, "Vzz_axis": "along c", "isotope": "121Sb", "quadrupole_coupling_size_MHz": 240, "highest_NQR_line_MHz": 72.0}, "Sb2": {"Vzz_1e21_V_per_m2": -18.7, "asymmetry": 0.0, "Vzz_axis": "along c", "isotope": "121Sb", "quadrupole_coupling_size_MHz": 246, "highest_NQR_line_MHz": 73.7}, "Sb3": {"Vzz_1e21_V_per_m2": 0.9, "asymmetry": 0.68, "Vzz_axis": "along c (towards a neighbouring Ni)", "isotope": "121Sb", "quadrupole_coupling_size_MHz": 11.8, "highest_NQR_line_MHz": 3.3}}}, "ground_state": {"method": "r²SCAN", "program": "our DFT code", "energy_above_hull_meV_per_atom": 11, "magnetic_order": "none"}, "notes_on_the_results": {"notes": ["At Sb3, a coarser mesh of k-points changes the gradient by 9%.", "By Löwdin's projections, Sb1's p orbital along the axis of Vzz holds 1.31 electrons, and the two across it 1.11 each on average; Sb2's p orbital along the axis of Vzz holds 1.31 electrons, and the two across it 1.11 each on average; Sb3's p orbital along the axis of Vzz holds 1.23 electrons, and the two across it 1.24 each on average. These counts move charge from anions to cations, so they compare only between sites with like neighbours, and to about 0.03 electron. In our tests such counts followed large changes of a gradient, but not always those of about 10%.", "The gradient at Ni1 and Ni2 is less sure than the known error says. In our repeats of gradients over 0.3 × 10²¹ V/m² that passed our other checks, our DFT code's and VASP's sizes differed by over a quarter at 17 of 48 sites of Ni and 12 of 44 of Ir, against 4% of all others.", "At La, Ni1, Ni2 and Pd, a coarser mesh of k-points may change the gradient by up to a quarter, or by 0.04 × 10²¹ V/m² where it is small."]}, "run_times": {"this_property": ["Our DFT code, r²SCAN single point with electric field gradients, 2 runs (10 atoms): 29 s (968 k-points) and 40 s (1,960 k-points) on 16 vCPUs (AMD EPYC).", "Our DFT code, r²SCAN single point (10 atoms, 432 k-points): 56 s on 4 vCPUs (AMD EPYC).", "Together these used 22 vCPU-minutes."]}}